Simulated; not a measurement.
{"formula": "TlClO4", "space_group": "Pnma", "property": "lattice thermal conductivity", "of": {"temperature_K": 300}, "method": {"name": "the phonons' Boltzmann equation with three-phonon, four-phonon and isotope scattering, and wave-like tunnelling between branches, on forces from r²SCAN", "program": "The DFT code, phono3py 4.13 and FourPhonon 1.3, with our own scripts for the force constants", "known_error": "In our tests near 300 K, some in PBEsol, crystals that were too anharmonic for this method or had imaginary modes came out at 0.3 to 4 times the measured value."}, "notes": ["The crystal is taken as perfectly ordered, and any mixing of its elements on one kind of site, as in a solid solution, would usually lower the conductivity, and greatly if their masses differ widely.", "An element's sites are numbered in the order in which the structure lists them.", "Wavevectors q are in the reciprocal axes of the conventional cell.", "The vibrations are calculated without spin–orbit coupling, which can shift them with such heavy atoms.", "The remaining notes are on the crystal's structure and ground state.", "The gap in r²SCAN is typically 20 to 30% too narrow, by our tests.", "With spin–orbit coupling a gap in r²SCAN is usually too narrow, so it needn't be nearer the real one than the gap without."], "caution": "Some of these results are doubtful; see the notes after them.", "structure": {"cell": {"a": 9.28, "b": 5.77, "c": 7.476}, "sites": [["Tl", "4c", 0.1782, 0.25, 0.1673], ["Cl", "4c", 0.0723, 0.25, 0.6901], ["O", "4c", 0.192, 0.25, 0.5652], ["O", "4c", 0.4369, 0.25, 0.9041], ["O", "8d", 0.0822, 0.045, 0.8035]], "relaxed_in": "r²SCAN", "starting_structure": "a calculated one from the Materials Cloud three-dimensional crystals database, as copied in the data set Massive Atomic Diversity"}, "values": {"conductivity_W_per_m_K": null}, "ground_state": {"method": "r²SCAN", "program": "dft", "energy_above_hull_meV_per_atom": 104, "magnetic_order": "none"}, "notes_on_the_results": {"notes": ["The conductivity isn't settled, since at 300 K the calculated widths of its phonons are on average 67.0% of their frequencies, counting none as over 100%, and we trust this perturbation theory only up to 8%. Without four-phonon scattering, whose calculated rates are unsure once they are so high, the mean width would be 11.6%. The fitted force constants give no imaginary phonon.", "The solution itself came to 1.24 W/(m K), as a mean over directions. That and the figures below may be far off, and count as no values. In our tests, crystals that were too anharmonic mostly came out at 0.4 to 0.9 times their measured conductivities, but CuI at 4 times. The force constants were fitted to the forces in 58 randomly displaced supercells, with Born charges found by perturbation theory with r²SCAN.", "By direction, the solution came to 1.33 W/(m K) along a, 1.19 along b and 1.21 along c.", "The heat capacity is 1.73 MJ/(m³ K). In displacements as large as classical thermal motion's, the cubic forces are 13% of the harmonic ones. The strongest bonds set that figure, which says little of a loosely held atom. Over all the modes, most of which carry little heat, the phonons' widths are on average 67.0% of their frequencies, and would be 11.6% without four-phonon scattering. Four-phonon collisions make 79% of the scattering of those that carry the heat.", "Half of the heat is carried by phonons below 20 cm⁻¹, and nine tenths below 451, in a spectrum that reaches 1172 and whose widest gap runs from 616 to 934. Half is carried by free paths of over 0.70 nm, in modes that hold 1.1% of the heat capacity. Half is carried by phonons that are faster than 0.92 km/s, and half by those that live longer than 0.92 ps. These medians follow whichever modes still carry the heat, so more scattering can raise them.", "By frequency, in steps of 100 cm⁻¹ from zero, the shares of the heat are 83, 1, 0, 0, 9, 0 and 6%, with 2% above 700. By branch, counted from the lowest at each wavevector, the first 6 carry 21, 22, 20, 2, 1 and 1%, and the other 66 together 34%.", "These are the 8 modes with the largest shares of the heat on this mesh of 245 wavevectors, each with its number of equivalent wavevectors, its frequency, speed and lifetime, and their joint share: branch 3 at q = (0, 1/7, 0), ×2, 20 cm⁻¹, 2.3 km/s, 1.9 ps, 6.4%; branch 3 at q = (1/5, 0, 0), ×2, 17 cm⁻¹, 2.2 km/s, 2.4 ps, 6.4%; branch 2 at q = (0, 0, 1/7), ×2, 7 cm⁻¹, 1.1 km/s, 8.0 ps, 4.4%; branch 2 at q = (1/5, 0, 0), ×2, 10 cm⁻¹, 1.3 km/s, 2.6 ps, 2.6%; branch 1 at q = (1/5, 1/7, 1/7), ×8, 10 cm⁻¹, 0.95 km/s, 1.3 ps, 2.1%; branch 2 at q = (2/5, 1/7, 0), ×4, 15 cm⁻¹, 1.4 km/s, 1.4 ps, 2.0%; branch 2 at q = (1/5, 0, 1/7), ×4, 13 cm⁻¹, 1.2 km/s, 1.4 ps, 2.0%; branch 2 at q = (1/5, 1/7, 1/7), ×8, 15 cm⁻¹, 1.4 km/s, 0.53 ps, 1.9%. The modes nearest Γ also stand for the longer waves that the mesh misses, so their shares, and those of the lowest frequencies, depend on the mesh. The four-phonon rates are sampled at random, so the lifetime and share of a mode that is scattered mostly that way can be far off.", "It would be 16% higher without four-phonon scattering, the same with one isotope of each element, and the same by relaxation times, which treat every collision as resisting the flow. Tunnelling between modes gives 98% of it, or 1.2 W/(m K), which is left out of the shares of the heat above. In grains of 100 nm, whose walls scatter every phonon, it is 1.24 W/(m K), or 100% as much. That includes 1.2 W/(m K) of tunnelling, which was calculated again with the walls' scattering added to the modes' widths. Of the heat in those grains, tunnelling aside, half is carried below 20 cm⁻¹ and nine tenths below 451, and the lowest three branches carry 62%. With tunnelling, the conductivity within such a grain is 1.33 W/(m K) along a, 1.19 along b and 1.20 along c. Tunnelling isn't calculated again for the mean values without four-phonon scattering and with one isotope of each element, but is held at 1.2 W/(m K).", "By the fitted force constants, the lowest optical mode at Γ is 28 cm⁻¹, with 93% of its kinetic energy on Tl; and the lowest mode of the waves that double the cell, at q = (0, 0, 1/2), is 14 cm⁻¹, moving the atoms mostly along b, with 65% of its kinetic energy on Tl, 25% on O (11% on O3) and 11% on Cl. Under 40 cm⁻¹ the fit can be off by tens of cm⁻¹, and can hide a weak instability. A mode can be low because its atoms are heavy, so these shares needn't show which atom is held most loosely.", "At 300 K its phonons are strongly damped. Heat then also shifts their frequencies, which is left out, and can change the value by a third or more. The widths and the four-phonon share may be too high, and the conductivity too low, since the crystal has stiff bonds, with phonons up to 1172 cm⁻¹, and where such bonds swing, as in a molecular ion, this method can overstate four-phonon scattering.", "A separate calculation of its harmonic spectrum, by frozen waves, found no imaginary mode at its own wavevectors.", "The remaining notes are on the crystal's structure and ground state.", "Learned potentials relaxed some other structures of this formula and put them higher, and DFT didn't calculate them, so one may still be lower."]}, "run_times": {"this_property": ["Drawing of randomly displaced supercells: 2 s on 4 vCPUs (AMD EPYC).", "r²SCAN single point, 62 runs: from 7 s (72 atoms, 3 k-points) to 34 s (120 atoms, 6 k-points) on 16 vCPUs (AMD EPYC), summing to 15 min.", "r²SCAN DFPT permittivity and Born charges with their ground state (24 atoms, 24 k-points, further k-points of its own for the field's response): 15 s on 16 vCPUs (AMD EPYC).", "phono3py and FourPhonon, phonon Boltzmann transport with three-phonon scattering and randomly sampled four-phonon processes, after a fit of force constants to given forces (24 atoms, 245 three-phonon q-points): 7.1 min on 16 vCPUs (AMD EPYC).", "Together these used 6.0 vCPU-hours."]}}